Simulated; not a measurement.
{"property": "XPS core-level shifts at a defect", "host": "wurtzite AlN", "formula": "AlN", "space_group": "P6_3mc", "defect": "Si on a site of Al next to a vacancy of N", "symbol": "Si_Al–v_N(0)", "charge": 0, "series": ["Core-level shifts of Si in wurtzite AlN", "Core-level shifts of the host's atoms around a guest on a site of Al next to a vacancy of N in wurtzite AlN"], "method": "Every value is calculated by DFT, and not measured, in the plane-wave PAW program VASP 6.6.1. The cell has 160 sites, on a lattice from r²SCAN in our DFT code, with one mean-value k-point, a cutoff of 410 eV and the PAW files Al_GW, N and Si_GW. The start is the lowest state of this charge in an earlier search of many sites, shapes and spins, in r²SCAN and HSE06. Its relaxation is in the meta-GGA r²SCAN, as a closed shell. That state's bonds, charges and core levels are used to choose at most three atoms, within 5.5 Å of the defect. On that structure, r²SCAN, the screened hybrid HSE06 and the GGA PBEsol give each one's binding energy as the difference of two total energies (ΔSCF), without and with a whole core hole. Its electron leaves the cell, the valence electrons relax, and the atoms and the other core electrons are held. The hole has no spin, and there is no spin–orbit coupling. Such an energy holds a constant of the PAW file, so only its shift is given, from a reference in the same supercell. Our own code aligns each cell with the perfect one by its far atoms' core levels, and takes out the potential of a charged defect's images, as Kumagai and Oba's point charges (Phys. Rev. B 89, 195205) in the crystal's calculated static permittivity. Bader charges are from critic2, with the smooth valence density summed in the whole density's basins, so they can differ from all-electron ones. The warm-ups start from neutral atoms' density, which in a charged cell draws a harmless warning from VASP's mixer (BRMIX).", "definitions": "A positive shift is to a higher binding energy. It's that between two peaks of one sample, with one Fermi level, in the limit of few defects. A defect that moves the Fermi level also moves all the peaks together, which isn't counted. A charged defect's own potential is counted, with no screening by free carriers or by a nearby defect of the other sign. The initial-state part is from the Kohn–Sham core level in the ground state, and the screening part is the rest, which is negative where the electrons screen the hole better than at the reference. The final state is the one that an SCF with a closed shell reached, and there are no satellites, widths or intensities. Few atoms lie beside a dilute defect, so a shift doesn't show that its peak could be seen. A small v is a vacancy.", "lab_check": "This method missed its lab check, whose mark was a mean miss of 25%. On 36 shifts of a host's atom with one or two known bonds changed, r²SCAN's mean miss was 0.63 eV, or 56% of the measured shifts' mean size (59% in HSE06 and 52% in PBEsol). Of the 34 that were measured at 0.3 eV or more, it gave 33 the right sign and 1 almost no shift, but it gave the smaller shift of Si–H in silicon the wrong sign. All are lines of O, C, Si, Ge or As, so no metal's line was checked, and none was measured at a lone defect in a bulk crystal. They are of the same bond at a surface, at an interface or in a film, where its strain, screening and charge differ. Our shift was too large in 13 of the 14 where our defect was charged (mostly O–H), and too small in 15 of the 22 where it was neutral. On 6 shifts between two forms of a guest, mostly in heavily doped or implanted samples, r²SCAN's mean miss was 2.55 eV (89%), with every sign right. Most of that miss is from two shifts in SiO₂ between forms of opposite charge, which it made about 2.5 times too large.", "known_error": "In our tests in r²SCAN, a cell about twice as large moved 35 shifts at 16 charged defects by a mean 0.02 eV (1.5% of their mean size) and at most 0.08, and 12 shifts at 6 neutral ones by a mean 0.04 eV (6%) and at most 0.15, at a deep defect in silicon. A cutoff of 600 eV with harder PAW files for the light elements moved 20 shifts by a mean 0.01 eV (0.7%). Like atoms' core levels in the perfect cells differ by up to 0.04 eV, and mostly by under 0.01, so a shift of under 0.1 eV means little. Searching 61 defects again, with three times the random moves, found a lower state at 7 of their 183 stable charges (4%).", "notes": ["Any electrons in the empty site are counted in its neighbours' Bader charges, and can be shared out unevenly among like atoms, so only their sum is reliable.", "In our tests on a few gas molecules, the frozen core of this PAW file for Si made Si 2p shifts about 10% larger than all-electron ΔSCF's in PySCF with bonds to F or Cl, and about 20% with bonds to O.", "In our tests on a few gas molecules, the frozen core of this PAW file for Al put two Al 2p shifts a mean 0.15 eV (12%) off all-electron ΔSCF's in PySCF."], "lines": [{"line": "Si 2p", "atom": "Si1", "which": "the defect's own Si", "neighbours_in_r²SCAN": "3 N at 1.82 to 1.85 Å", "Bader_charge_in_r²SCAN_e": 1.62, "against": "the line of Si_Al(+1) in the same crystal", "shift_eV": {"r²SCAN": -2.26, "HSE06": -2.23, "PBEsol": -2.04}, "agreement_between_methods": "The three methods agree on the sign. They span 0.22 eV, or 10% of their mean size.", "parts_in_r²SCAN_eV": {"initial_state": -1.72, "screening": -0.54}, "alignment_and_images_included_in_r²SCAN_eV": -0.44, "reference_sites_in_r²SCAN": [{"neighbours": "4 N at 1.78 Å", "Bader_charge_e": 3.02}]}, {"line": "N 1s", "atom": "N7", "which": "the N whose bonds the defect changes most, or one of several such, which is on or near a site of its own, 1.8 Å from the nearest part of the defect", "neighbours_in_r²SCAN": "1 Si at 1.85 Å and 3 Al at 1.91 to 1.93 Å", "Bader_charge_in_r²SCAN_e": -2.38, "against": "the line of N in the perfect crystal", "shift_eV": {"r²SCAN": 0.28, "HSE06": 0.27, "PBEsol": 0.27}, "agreement_between_methods": "The three methods agree on the sign. They span 0.01 eV, or 4% of their mean size.", "parts_in_r²SCAN_eV": {"initial_state": 0.53, "screening": -0.25}, "alignment_and_images_included_in_r²SCAN_eV": -0.01, "reference_sites_in_r²SCAN": [{"neighbours": "4 Al at 1.89 to 1.90 Å", "Bader_charge_e": -2.4}]}, {"line": "Al 2p", "atom": "Al4", "which": "the Al whose bonds the defect changes most, or one of several such, which is on or near a site of its own, 1.8 Å from the nearest part of the defect", "neighbours_in_r²SCAN": "3 N at 1.89 to 1.93 Å", "Bader_charge_in_r²SCAN_e": 1.68, "against": "the line of Al in the perfect crystal", "shift_eV": {"r²SCAN": -0.37, "HSE06": -0.31, "PBEsol": -0.28}, "agreement_between_methods": "The three methods agree on the sign. They span 0.09 eV, or 28% of their mean size.", "parts_in_r²SCAN_eV": {"initial_state": 0.26, "screening": -0.63}, "alignment_and_images_included_in_r²SCAN_eV": -0.01, "reference_sites_in_r²SCAN": [{"neighbours": "4 N at 1.89 to 1.90 Å", "Bader_charge_e": 2.4}]}], "structure_in_r²SCAN": {"shape": "One Si lies on a 4-fold site of Al, with 3 N at 1.82 to 1.85 Å. A 4-fold site of N is empty, 1.92 Å from the Si.", "largest_force_eV_per_Å": 0.03, "triplet_above_the_closed_shell_at_this_structure_and_k_point_eV": 0.97, "nearest_and_most_shifted_atoms": {"columns": "atom, x, y and z (Å from the defect's middle), Bader charge (e), and initial-state shift (eV; Al 2p, N 1s and Si 2p) from its own site in the perfect crystal, or for one of the defect's own atoms from its reference", "rows": ["Si1 0.044 -0.025 -0.959 +1.62 -1.72", "Al2 1.367 -0.786 1.543 +2.16 +0.50", "N3 1.495 -0.860 -1.662 -2.39 +0.32", "Al4 -0.075 1.717 1.675 +1.68 +0.26", "Al5 -1.527 -0.792 1.670 +1.75 +0.27", "N6 -0.037 1.710 -1.575 -2.38 +0.52", "N7 -1.501 -0.824 -1.577 -2.38 +0.53", "Al8 1.496 -2.643 -0.954 +2.40 +0.16", "Al9 3.043 0.026 -0.951 +2.40 +0.16", "N10 -1.568 -2.589 0.973 -2.39 +0.18", "N11 1.457 2.656 0.979 -2.39 +0.18", "N12 1.478 -2.605 0.946 -2.39 +0.14", "Al13 -0.057 0.033 4.002 +2.40 -0.10", "N14 3.002 0.024 0.948 -2.39 +0.15", "N15 -1.569 2.670 0.965 -2.39 +0.17", "Al16 -1.560 -2.628 -0.927 +2.40 +0.18", "N17 -1.650 -0.895 3.558 -2.42 -0.25", "N18 -0.047 1.878 3.563 -2.42 -0.26"]}, "references": {"Si_Al(+1)": "One Si lies on a 4-fold site of Al, with 4 N at 1.78 Å."}, "primitive_cell_Å": ["3.1071 0.0000 0.0000", "-1.5536 2.6908 0.0000", "0.0000 0.0000 4.9789"], "supercell_matrix": [[-4, 0, 0], [1, -2, 2], [2, 5, 0]], "nearest_image_Å": 12.4}, "run_times": ["r²SCAN relaxation in VASP, with core levels and a triplet's single point, 2 runs (159 to 160 atoms): 323 to 417 s each on 16 vCPUs (AMD EPYC).", "r²SCAN relaxation of the perfect cell in VASP, with core levels (160 atoms): 205 s on 16 vCPUs (AMD EPYC).", "r²SCAN single point in VASP, and its Bader charges in critic2, 3 runs (159 to 160 atoms): 228 to 273 s each on 16 vCPUs (AMD EPYC, Intel Xeon).", "r²SCAN single points without a core hole and with each, in VASP, from a semilocal warm-up, 4 runs (159 to 160 atoms): 252 to 473 s each on 16 vCPUs (AMD EPYC, Intel Xeon).", "HSE06 single point without a core hole, in VASP, from a semilocal warm-up, 3 runs (159 to 160 atoms): 424 to 634 s each on 16 vCPUs (AMD EPYC, Intel Xeon).", "HSE06 single point with a core hole, in VASP, from a semilocal warm-up, 6 runs (159 to 160 atoms): 383 to 685 s each on 16 vCPUs (AMD EPYC).", "PBEsol single points without a core hole and with each, in VASP, from a semilocal warm-up, 4 runs (159 to 160 atoms): 89 to 251 s each on 16 vCPUs (AMD EPYC, Intel Xeon).", "PBEsol single point without a core hole, in VASP, from a semilocal warm-up (160 atoms): 59 s on 16 vCPUs (Intel Xeon)."]}